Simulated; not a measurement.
{"formula": "WRhZn", "space_group": "P4/nmm", "property": "plasma frequency and Fermi velocity", "method": {"name": "r²SCAN", "program": "The DFT code and BoltzTraP2 26.3.1", "known_error": "In our tests on 28 metals, its plasma frequencies missed the measured ones by 13% in the median and were mostly too high, most of all in the magnets Fe and FeSn, at 1.7 and 2.6 times the measured."}, "notes": ["BoltzTraP2 interpolated the bands from 225 irreducible k-points. The sums over the Fermi surface are at 300 K, without spin–orbit coupling. The plasma frequency is Drude's, unscreened. All electrons are taken to have one mean free path λ, which isn't calculated. Correlations that make electrons heavier are left out."], "values": {"plasma_frequency_eV": 5.21, "rms_fermi_velocity_1e5_m_per_s": 7.11, "resistivity_times_mean_free_path_1e-16_ohm_m2": 13.1, "lowest_plasma_frequency_eV": 4.27, "highest_plasma_frequency_eV": 5.63, "resistivity_times_mean_free_path_along_best_axis_1e-16_ohm_m2": 11.0, "resistivity_times_mean_free_path_along_worst_axis_1e-16_ohm_m2": 21.9}, "structure": {"origin_choice": 2, "cell": {"a": 2.788, "c": 11.059}, "sites": [["W", "2c", 0.25, 0.25, 0.0973], ["Rh", "2c", 0.25, 0.25, 0.738], ["Zn", "2c", 0.25, 0.25, 0.4174]], "relaxed_in": "r²SCAN", "starting_structure": "a calculated one from the Alexandria database"}, "ground_state": {"method": "r²SCAN", "program": "dft", "energy_above_hull_meV_per_atom": 99, "magnetic_order": "none"}, "notes_on_the_results": {"notes": ["The plasma frequency is 5.63 eV in the ab plane and 4.27 along c, with a root mean square of 5.21. On their own k-mesh, these sums have 0.29 states per eV and atom at the Fermi level.", "The resistivity times λ is 11.0 × 10⁻¹⁶ Ω m² in the ab plane and 21.9 along c, with a harmonic mean of 13.1."]}, "run_times": {"this_property": ["r²SCAN single point with band energies, 3 runs (6 atoms, 512 k-points): from 14 s (bands at 225 k-points) to 23 s (bands at 320 k-points) on 4 vCPUs (AMD EPYC), summing to 52 s.", "BoltzTraP2, band interpolation and Boltzmann transport, 2 runs (6 atoms, 6 bands): 11 s (98 irreducible k-points) and 11 s (225 irreducible k-points) on 4 vCPUs (AMD EPYC).", "Together these used 4.9 vCPU-minutes."]}}